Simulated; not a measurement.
{"formula": "SrMg2Sn", "space_group": "P4/nmm", "property": "electric field gradients and quadrupole couplings", "method": {"name": "r²SCAN", "program": "dft", "known_error": "In our tests on 74 crystals, 83 quadrupole couplings of various elements lay typically 10% from the measured ones, and within 25% four times in five, though small ones can be far off."}, "notes": ["The gradients are for atoms at rest. Vzz is the tensor's principal value of largest size. A coupling is the size of eQVzz/h, for the isotope's tabulated quadrupole moment Q (Stone, IAEA, INDC(NDS)-0833, 2021). A site's number counts its element's sites in the structure's order.", "Spin–orbit coupling is left out, which can move the gradients at and beside Sn. In our tests it moved some heavy elements' by next to nothing, and Bi's in Bi₂Se₃ by over half."], "caution": "Some of these results are doubtful; see the notes after them.", "values": {"sites": {"Sr": {"Vzz_1e21_V_per_m2": 3.49, "asymmetry": 0.0, "isotope": "87Sr", "quadrupole_coupling_size_MHz": 25.8, "highest_NQR_line_MHz": 4.29}, "Mg1": {"Vzz_1e21_V_per_m2": -0.39, "asymmetry": 0.0, "Vzz_axis": "along c", "isotope": "25Mg", "quadrupole_coupling_size_MHz": 1.88, "highest_NQR_line_MHz": 0.563}, "Mg2": {"Vzz_1e21_V_per_m2": -0.89, "asymmetry": 0.0, "Vzz_axis": "along c (towards a neighbouring Sn)", "isotope": "25Mg", "quadrupole_coupling_size_MHz": 4.3, "highest_NQR_line_MHz": 1.29}, "Sn": {"Vzz_1e21_V_per_m2": 10.2, "asymmetry": 0.0}}}, "structure": {"origin_choice": 2, "cell": {"a": 4.642, "c": 11.067}, "sites": [["Sr", "2c", 0.25, 0.25, 0.2549], ["Mg", "2a", 0.75, 0.25, 0], ["Mg", "2c", 0.25, 0.25, 0.5657], ["Sn", "2c", 0.25, 0.25, 0.8368]], "relaxed_in": "r²SCAN", "starting_structure": "a calculated one from the Alexandria database"}, "ground_state": {"method": "r²SCAN", "program": "dft", "energy_above_hull_meV_per_atom": 117, "magnetic_order": "none"}, "notes_on_the_results": {"notes": ["At Sr and Sn, a coarser mesh of k-points may change the gradient by up to a quarter, or by 0.04 × 10²¹ V/m² where it is small."]}, "run_times": {"this_property": ["r²SCAN single point with electric field gradients (8 atoms, 1,620 k-points): 7 s on 16 vCPUs (AMD EPYC).", "r²SCAN single point with electric field gradients (8 atoms, 768 k-points): 31 s on 4 vCPUs (Intel Xeon).", "Together these used 3.9 vCPU-minutes."]}}